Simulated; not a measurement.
{"formula": "ScZrAu", "space_group": "Cmcm", "property": "Bader charges", "method": {"name": "r²SCAN, with Bader's analysis of the density", "program": "our DFT code", "known_error": "In our tests on over 100 crystals, our DFT code's and VASP's mean charges of an element differed by 0.01 e in the median, and by about 0.3 e at most, in perchlorates, where our DFT code's match a calculation with all the electrons."}, "notes": ["A Bader charge is not an oxidation state: in a salt it's usually smaller, and in an alloy it also counts how the atoms share the space.", "Our own script averages the atoms' charges, and gives any maximum of the density on a bond between two like atoms of a non-metal or metalloid to those atoms.", "Electrons between the atoms, as in an electride, count as an atom's unless the density has a maximum there.", "The values leave out spin–orbit coupling."], "caution": "The crystal's structure or ground state is in some doubt; see the notes after the results.", "structure": {"cell": {"a": 3.433, "b": 15.327, "c": 4.756}, "sites": [["Sc", "4c", 0, 0.0783, 0.25], ["Zr", "4c", 0, 0.7641, 0.25], ["Au", "4c", 0, 0.414, 0.25]], "relaxed_in": "r²SCAN", "starting_structure": "a calculated one from the Alexandria database"}, "values": {"mean_charges_e": {"Sc": 1.55, "Zr": 0.38, "Au": -1.93}, "mean_basin_volumes_Å3": {"Sc": 12.0, "Zr": 20.7, "Au": 29.8}}, "ground_state": {"method": "r²SCAN", "program": "our DFT code", "energy_above_hull_meV_per_atom": 97, "magnetic_order": "antiferromagnetic", "kind_of_order_is_decided_in_this_method": false}, "notes_on_the_results": {"notes": ["The remaining notes are on the crystal's structure and ground state.", "The magnetic order is undecided, since the lowest states are too close to rank with confidence. DFT often gives a metal weak moments that the real one lacks, so this one's may not be real."]}, "run_times": {"this_property": ["Our DFT code, r²SCAN single point with Bader charges (12 atoms, 432 k-points, spin-polarised): 51 s on 16 vCPUs (AMD EPYC)."]}}